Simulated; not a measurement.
{"formula": "YMnW2O8", "space_group": "P-1", "property": "band gap and magnetic moments under pressure", "method": {"name": "r²SCAN+U (U = 1.7 eV on Mn and 3 eV on W), from cells of slightly less and more volume with the shape and atoms relaxed, at 0 K", "program": "dft", "known_error": "In our tests of r²SCAN on nine mostly stiff crystals without moments, the gap's dE/d ln V was on average 1.0 eV from the measured one and its dE/dP 7 meV per GPa, though a soft crystal's error per GPa can be many times that, and those tests say nothing of a magnet's slopes."}, "notes": ["The slopes leave out spin–orbit coupling, which can change them.", "The remaining notes are on the crystal's structure and ground state.", "The gap in r²SCAN+U may be too narrow, but a U on Mo or W can also open a gap in a crystal that is really a metal.", "The magnetic orders were compared without spin–orbit coupling, which is strong on W, and can change which is lowest.", "r²SCAN+U can choose the wrong magnetic order, or give one to a crystal that really has none."], "caution": "The crystal's structure or ground state is in some doubt; see the notes after the results.", "structure": {"cell": {"a": 5.066, "b": 5.728, "c": 10.085, "alpha": 91.88, "beta": 94.62, "gamma": 91.03}, "sites": [["Y", "2i", 0.2226, 0.2945, 0.2383], ["Mn", "2i", 0.2521, 0.2848, 0.7647], ["W", "2i", 0.2493, 0.8168, 0.0091], ["W", "2i", 0.2512, 0.8185, 0.4961], ["O", "2i", 0.0258, 0.0561, 0.8808], ["O", "2i", 0.0429, 0.1036, 0.4028], ["O", "2i", 0.0876, 0.6241, 0.3716], ["O", "2i", 0.1329, 0.5865, 0.8788], ["O", "2i", 0.3789, 0.6238, 0.1425], ["O", "2i", 0.4025, 0.6289, 0.6142], ["O", "2i", 0.4599, 0.1066, 0.1006], ["O", "2i", 0.4621, 0.0986, 0.6067]], "relaxed_in": "r²SCAN+U (U = 1.7 eV on Mn and 3 eV on W)", "starting_structure": "a calculated one from the Materials Project"}, "values": {"gap_slope_with_pressure_meV_per_GPa": -17.8, "gap_slope_with_log_volume_eV": 2.37, "least_direct_gap_slope_with_log_volume_eV": 2.4, "log_moment_slope_with_log_volume": 0.1, "hydrostatic_bulk_modulus_GPa": 134}, "ground_state": {"method": "r²SCAN+U", "program": "dft", "energy_above_hull_meV_per_atom": 31, "band_gap_eV": 0.98, "band_gap_with_spin_orbit_eV": 0.96, "magnetic_order": "antiferromagnetic"}, "notes_on_the_results": {"notes": ["With 2% less and more volume (steps of 0.02 in ln V), and the shape and atoms relaxed, in the same magnetic order, the pressure changes by +2.79 and −2.56 GPa, which is a bulk modulus of 134 GPa. Each 1% of volume changes a by 0.21%, b by 0.58% and c by 0.21%, and the angles too.", "The r²SCAN+U gap changes by −50 meV when squeezed and by +45 meV when stretched, so dE/d ln V is 2.37 eV and dE/dP is −17.8 meV per GPa.", "The least direct gap changes by −50 meV when squeezed and by +46 meV when stretched, so its dE/d ln V is 2.40 eV and its dE/dP is −17.9 meV per GPa.", "The integral of the spin density's size, which is 0.49 μB per atom, changes by −0.20% when squeezed and by +0.20% when stretched, so d ln m/d ln V is 0.10.", "The remaining notes are on the crystal's structure and ground state.", "In rougher runs, whose k-points may differ, another magnetic order lies only 3.4 meV per magnetic atom above the one that is given, and has a gap in r²SCAN+U that is about 0.3 eV narrower.", "A U works against bonds between atoms of Mo or W, and favours moments in their place. In this crystal, atoms of Mo or W have moments, and their polyhedra share edges or faces. Not all such neighbours really bond. But if these do, their moments, their couplings and the gap may be false, and a form with shorter bonds may be more stable. An oxide may also seem much more stable than it is: of 36 with such moments, the U lowered the energy above the hull in 28, and by over 100 meV per atom in 11."]}, "run_times": {"this_property": ["r²SCAN+U relaxation in a fixed cell, 11 runs (48 atoms, 80 k-points, spin-polarised): from 2.8 min (4 steps) to 6.9 min (10 steps) on 16 vCPUs, summing to 49 min.", "r²SCAN+U single point with band energies, 3 runs (48 atoms, 80 k-points, bands at 52 k-points, spin-polarised): 78 s to 1.8 min each on 16 vCPUs (AMD EPYC), summing to 4.7 min.", "Together these used 14 vCPU-hours."]}}